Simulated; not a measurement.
{"formula": "Lu3Ru2Ge3", "space_group": "Cmcm", "property": "relaxed structure and formation energy", "method": {"name": "r²SCAN", "program": "dft", "known_error": "On alloys and other crystals with few anions or none in our tests, it missed measured formation enthalpies by 0.05 eV per atom and volumes by 1.5% on average. Its competing phases and elements may have used any of our builds. Put on one zero, their energies agreed within 0.13 meV per atom in nine of ten, but about one magnetic run in fifty ended in another state."}, "notes": ["A learned potential took the relaxation's first steps, and DFT finished it. No distortion of lower symmetry was looked for, except any that an order of spins or orbitals brings, so the crystal may be unstable against one.", "The hull is built from a list of measured and predicted phases of these elements, in the same method. Most of those were relaxed by a learned potential and then loosely by DFT, which in a few left the potential's cell as it was.", "In our tests the cohesive energies of 22 transition metals missed by 0.4 eV per atom on average, and a compound carries its elements' errors in proportion.", "The states at the Fermi level are averaged over about 0.1 eV.", "A label such as Lu1 counts that element's sites, in the structure's order.", "The formation energy is relative to hcp Lu (ferromagnetic in r²SCAN, unlike the real metal; the moments lower that metal by about 25 meV per Lu atom), hcp Ru and diamond Ge.", "Our list of phases has no other structure of this formula, so none was compared."], "values": {"formation_energy_eV_per_atom": -0.823, "energy_above_hull_meV_per_atom": 0, "cohesive_energy_eV_per_atom": 5.48, "band_gap_eV": 0.0, "states_at_fermi_level_per_eV_per_atom": 0.33, "unenhanced_sommerfeld_coefficient_mJ_per_K2_per_mol_of_atoms": 0.77, "density_g_per_cm3": 10.35, "volume_Å3_per_atom": 18.94, "magnetic_order": "none", "dimensions_of_bonding": 3, "is_polar": false, "nearest_neighbours_Å": {"Ru–Ge": 2.41, "Lu–Ge": 2.88}, "neighbours": {"Lu1": "5 Ge (2 at 2.88, 2 at 2.92 and 1 at 3.26 Å), 4 Ru at 3.17 Å and 6 Lu (2 at 3.45 and 4 at 3.69 Å)", "Lu2": "7 Ge at 2.94 to 3.40 Å, 4 Ru (1 at 3.03, 2 at 3.08 and 1 at 3.10 Å) and 5 Lu at 3.45 to 3.74 Å", "Ru": "4 Ge (2 at 2.41, 1 at 2.49 and 1 at 2.64 Å), 6 Lu at 3.03 to 3.17 Å and 2 Ru at 3.19 Å", "Ge1": "2 Ru at 2.64 Å (119° apart) and 7 Lu (2 at 2.92, 4 at 2.94 and 1 at 3.26 Å)", "Ge2": "3 Ru (2 at 2.41 and 1 at 2.49 Å), 1 Ge at 2.66 Å and 5 Lu (1 at 2.88, 2 at 2.99 and 2 at 3.08 Å) [1 more Lu at 3.40 Å]"}, "lowest_mixture_of_other_formulas": [{"formula": "Lu2RuGe2", "space_group": "C2/m", "share_of_atoms": 0.625, "formation_energy_eV_per_atom": -0.835, "structure_is_by_analogy": true}, {"formula": "LuRuGe", "space_group": "P-62m", "share_of_atoms": 0.375, "formation_energy_eV_per_atom": -0.792, "structure_is_by_analogy": true}], "energy_above_that_mixture_meV_per_atom": -4}, "structure": {"cell": {"a": 4.2, "b": 10.581, "c": 13.638}, "sites": [["Lu", "4c", 0, 0.1482, 0.25], ["Lu", "8f", 0, 0.4223, 0.113], ["Ru", "8f", 0, 0.2873, 0.583], ["Ge", "4c", 0, 0.8398, 0.25], ["Ge", "8f", 0, 0.1143, 0.0408]], "relaxed_in": "r²SCAN", "before_relaxation": {"source": "a calculated one from the Materials Project", "space_group": "Cmcm", "cell": {"a": 4.233, "b": 10.631, "c": 13.734}, "sites": [["Lu", "4c", 0, 0.1465, 0.25], ["Lu", "8f", 0, 0.4228, 0.1136], ["Ru", "8f", 0, 0.2875, 0.5837], ["Ge", "4c", 0, 0.8404, 0.25], ["Ge", "8f", 0, 0.1136, 0.0408]]}}, "notes_on_the_results": {"notes": ["The LuRuGe in the mixture lies 33 meV per atom below a measured form, which is in space group Pnma (COD 1521568).", "The relaxed crystal is itself among the listed phases, one from the Materials Project, and the Materials Project or the COD lists a sample in its space group.", "No lower state came from starting with parallel or opposed spins."]}, "run_times": {"relaxation_and_ground_state": ["r²SCAN single point, 3 runs (16 atoms): from 22 s (120 k-points, light settings) to 27 s (40 k-points, spin-polarised) on 4 vCPUs (AMD EPYC), summing to 75 s.", "r²SCAN single point, 9 runs: from 13 s (16 atoms, 120 k-points, spin-polarised, light settings) to 39 s (32 atoms, 90 k-points, spin-polarised, light settings) on 16 vCPUs (AMD EPYC), summing to 3.2 min.", "r²SCAN relaxation (16 atoms, 180 k-points, 7 steps): 22 s on 16 vCPUs (AMD EPYC).", "r²SCAN single point with band energies (16 atoms, 180 k-points, bands at 147 k-points): 26 s on 16 vCPUs (AMD EPYC).", "Together these used 69 vCPU-minutes."]}}